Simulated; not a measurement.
{"formula": "C18H14N4S3", "space_group": "C2/c", "property": "orbital make-up of the electronic states", "method": {"name": "r²SCAN+rVV10, with Löwdin's projections of the states", "program": "our DFT code", "known_error": "In our tests on 61 crystals, our DFT code and VASP agreed within 0.05 eV on a centre and 1 point on a share nine times in ten, but another choice of orbitals often changes a share by 10 to 60% of itself, and typically moves a centre by 0.1 eV, or by 0.3 for an early metal's d and 0.7 for a metal's p."}, "notes": ["Our DFT code projects the states on free atoms' orbitals, made orthogonal by Löwdin's method, and our own script averages over energy, so counts and shares are approximate.", "A shell's centre is the mean energy of the middle 80% of its filled states, over all its element's atoms, and its marks are the means around their 10% and 90% points. Its count includes its share of the bonds, so a formally empty shell has one too.", "Energies are from the valence-band top, and states are counted down to −12 eV. A shell may have gaps between its marks, so its centre is a mean and needn't be a level. Weight in a distant band can pull a mark far out, and the centre too.", "The shares of the highest filled and the lowest empty state are means over any states that are degenerate with them. Those within 0.3 eV can differ, since a flatter band nearby can outweigh that state.", "The rest of the states lies in shells that aren't named, such as most elements' outer s, or in no orbital, as between the atoms."], "caution": "Some of these results are doubtful; see the notes after them.", "structure": {"cell": {"a": 13.645, "b": 12.056, "c": 11.913, "beta": 124}, "sites": [["C", "8f", 0.0089, 0.2265, 0.3907], ["C", "8f", 0.0353, 0.4177, 0.3219], ["C", "8f", 0.0425, 0.3787, 0.8224], ["C", "8f", 0.079, 0.4808, 0.8932], ["C", "8f", 0.0859, 0.1237, 0.4302], ["C", "8f", 0.1401, 0.3765, 0.542], ["C", "8f", 0.1473, 0.4909, 0.532], ["C", "8f", 0.1964, 0.3368, 0.6758], ["C", "8f", 0.2478, 0.4225, 0.7664], ["H", "8f", 0.0304, 0.231, 0.0506], ["H", "8f", 0.034, 0.0509, 0.4209], ["H", "8f", 0.0643, 0.2243, 0.2153], ["H", "8f", 0.119, 0.1106, 0.3664], ["H", "8f", 0.1626, 0.1289, 0.5349], ["H", "8f", 0.1993, 0.2519, 0.7063], ["H", "8f", 0.204, 0.0823, 0.1246], ["N", "8f", 0.0728, 0.3309, 0.4137], ["N", "8f", 0.0744, 0.2771, 0.8755], ["S", "4e", 0, 0.8091, 0.25], ["S", "8f", 0.227, 0.4499, 0.1894]], "relaxed_in": "r²SCAN+rVV10", "starting_structure": "a measured one from the Crystallography Open Database"}, "values": {"filled_shells": {"C 2p": {"electrons_per_atom": 2.7, "centre_eV": -5.84, "lower_mark_eV": -9.9, "upper_mark_eV": -1.8}, "H 1s": {"electrons_per_atom": 0.6, "centre_eV": -6.28, "lower_mark_eV": -10.0, "upper_mark_eV": -4.2}, "N 2p": {"electrons_per_atom": 3.3, "centre_eV": -5.33, "lower_mark_eV": -9.9, "upper_mark_eV": -1.9}, "S 3p": {"electrons_per_atom": 3.6, "centre_eV": -4.55, "lower_mark_eV": -8.4, "upper_mark_eV": -1.4}}, "shares_within_0.3_eV_of_the_valence_band_top_percent": {"C 2p": 90, "N 2p": 6, "S 3p": 2, "the rest": 2}, "shares_within_0.3_eV_of_the_conduction_band_bottom_percent": {"N 2p": 42, "C 2p": 34, "S 3p": 18, "H 1s": 1, "the rest": 5}, "shares_of_the_highest_filled_state_percent": {"C 2p": 93, "N 2p": 5, "S 3p": 1, "the rest": 1}, "shares_of_the_lowest_empty_state_percent": {"N 2p": 40, "C 2p": 37, "S 3p": 18, "H 1s": 1, "the rest": 5}}, "ground_state": {"method": "r²SCAN+rVV10", "program": "our DFT code", "energy_above_hull_meV_per_atom": 233, "magnetic_order": "none"}, "notes_on_the_results": {"notes": ["What a shell has below the lowest energy that is counted, as in the 2s bands of N, O and F, is left out, so its count can be short. That limit may run through a band here, so the marks and centres of H 1s may depend on it.", "The remaining notes are on the crystal's structure and ground state.", "In our tests on crystals of molecules, so narrow a gap in r²SCAN+rVV10 was typically 25 to 40% narrower than HSE06's, which may itself be too narrow."]}, "run_times": {"this_property": ["Our DFT code, r²SCAN+rVV10 single point with density of states (78 atoms, 3×3×3 k-mesh, 7×7×7 k-mesh for the density of states): 99 s on 16 vCPUs (AMD EPYC)."]}}